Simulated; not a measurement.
{"material": "amorphous Si₅₃Ca₄₇ oxynitride with 37% N", "nominal_atomic_percent": {"Ca": 20.51, "N": 20.85, "O": 35.5, "Si": 23.13}, "how_its_cells_were_made": "The learned potential PET-MAD-S 1.6 cooled 6 melts of about 97 atoms (starting temperature 3800 to 4200 K) at 84 to 93 K/ps, with its pressure corrected to DFT's, to 45% of their starting temperature, and then to 300 K in a few ps. VASP, in r²SCAN+rVV10 without spin, then relaxed each glass's atoms and volume at 0 K. Springs kept the hot anions from pairing. So fast a quench leaves more disorder than a real glass has, and the composition may really crystallise or unmix.", "cell": "Number 2 of 6. One cell's values scatter about the glass's.", "atoms_in_the_cell": {"Ca": 20, "N": 20, "O": 34, "Si": 22}, "structure": {"method": "A learned potential's quench, last relaxed in r²SCAN+rVV10 by our DFT code.", "cubic_cell_side_angstrom": 10.752, "positions_angstrom": {"Ca": [[6.92, 4.96, 1.65], [3.88, 5.73, 0.59], [3.4, 4.16, 8.05], [7.34, 0.21, 3.8], [1.93, 6.75, 6.09], [8.11, 9.85, 8.49], [8.98, 7.13, 3.65], [4.71, 4.62, 4.48], [1.7, 6.6, 2.84], [1.21, 9.67, 4.04], [9.5, 7.6, 0.44], [3.14, 2.3, 0.73], [9.21, 1.46, 1.21], [6.98, 1.93, 6.66], [4.42, 9.98, 6.25], [0.92, 4.1, 0.15], [10.73, 3.63, 6.47], [7.12, 5.21, 7.55], [3.46, 8.91, 9.42], [5.42, 0.65, 9.63]], "N": [[2.85, 2.72, 4.22], [5.53, 7.8, 5.51], [9.51, 1.62, 7.4], [6.23, 3.25, 3.06], [0.03, 3.19, 3.3], [0.37, 1.25, 5.27], [2.27, 2.34, 6.95], [2.94, 7.86, 4.27], [5.22, 9.03, 2.67], [2.95, 0.28, 4.87], [5.51, 2.76, 0.36], [8.4, 4.85, 3.6], [7.41, 4.56, 9.96], [4.5, 1.1, 2.47], [7.48, 1.73, 9.27], [5.6, 6.78, 8.34], [8.46, 2.22, 4.65], [10.13, 5.71, 9.96], [5.16, 6.47, 2.79], [9.88, 0.4, 9.9]], "O": [[0.85, 1.58, 0.94], [7.61, 7.4, 1.8], [1.38, 9.82, 10.56], [5.38, 1.29, 5.06], [2.32, 4.37, 2.12], [7.92, 7.89, 9.63], [1.85, 1.43, 9.5], [2.93, 4.19, 10.19], [5.88, 9.33, 9.1], [9.36, 5.15, 7.37], [3.45, 8.09, 7.31], [10.66, 7.8, 5.17], [7.75, 8.85, 4.27], [1.15, 5.26, 7.8], [3.7, 0.22, 8.17], [2.53, 7.63, 0.64], [0.42, 8.52, 2.0], [10.53, 7.51, 7.82], [8.22, 7.73, 6.53], [5.56, 7.44, 0.23], [1.51, 5.01, 4.59], [5.59, 3.29, 8.36], [9.83, 3.12, 9.64], [9.77, 0.46, 3.13], [1.15, 10.7, 7.49], [10.44, 5.85, 2.24], [4.23, 10.34, 0.32], [2.6, 9.9, 2.17], [4.05, 5.67, 6.41], [6.68, 4.03, 5.6], [7.1, 0.96, 1.71], [6.84, 10.05, 6.45], [9.18, 3.93, 1.15], [9.74, 9.79, 6.63]], "Si": [[4.54, 7.77, 3.88], [6.0, 7.69, 1.86], [6.31, 7.8, 9.48], [5.93, 2.07, 1.87], [4.06, 1.35, 4.12], [7.06, 8.63, 5.68], [1.72, 8.94, 1.15], [9.73, 4.46, 2.68], [0.72, 0.6, 10.41], [1.7, 3.79, 3.53], [9.03, 4.45, 10.24], [2.09, 1.64, 5.41], [10.53, 0.5, 6.75], [9.16, 1.71, 9.04], [6.5, 3.13, 9.72], [9.98, 1.77, 4.05], [7.48, 3.55, 4.23], [4.22, 10.23, 1.91], [4.69, 7.08, 6.95], [10.47, 5.88, 8.29], [9.83, 8.16, 6.5], [2.32, 1.02, 7.99]]}}, "density": {"method": "The volume that VASP's r²SCAN+rVV10 gave after the learned potential's quench.", "known_error": "It was 4% from the measured density (root mean square) in 45 oxide glasses and dense films.", "g_per_cm3": 3.0}, "thermal_conductivity": {"method": "Calculated by the harmonic theory of Allen and Feldman, in r²SCAN+rVV10 without spin, by our plane-wave PAW DFT code. That relaxed the cell's atoms again at its volume, to 0.003 eV/Å, and found its force constants by perturbation theory, at 500 eV and Γ. They were interpolated to 4×4×4 wavevectors, with the long-ranged forces of the Born charges. A mode's diffusivity sums its couplings to the others by the heat flux, and we gave that sum's delta function a Gaussian's standard deviation of 1.4 meV, which is four spacings of the lower half of the modes. The modes have Bose–Einstein statistics, and the structure is frozen at every temperature. Anharmonicity, the long free paths of sound waves, any electrons' heat and a film's interfaces are left out.", "known_error": "It usually reads low, and it failed its check on films. For about 55 bulk oxide glasses at room temperature, it gave a median 0.8 of the measured value, and 0.65 to 1.1 for eight in ten. About a quarter of those were measured as diffusivities, which we multiplied by our own heat capacities. For 19 oxide and nitride films the median was 0.8 too, but that range was 0.5 to 1.6, and it predicted the changes between one laboratory's films no better than assuming none. In–Zn and In–Ga–Zn oxides read 0.45 to 0.75, and no oxide of Hf or Zr could be checked. Other temperatures are nearly unchecked, and the cold values can be much lower still, as Si₃N₄'s was at 100 K.", "at_300_k_w_per_m_k": 0.913, "along_x_y_and_z_at_300_k_w_per_m_k": [0.928, 0.804, 1.01], "by_temperature_w_per_m_k": {"100 K": 0.457, "150 K": 0.642, "200 K": 0.766, "250 K": 0.851, "300 K": 0.913, "400 K": 0.993, "500 K": 1.04, "600 K": 1.07}}, "dielectric_response": {"method": "Perturbation theory in r²SCAN+rVV10 by our DFT code, on a shifted 2×2×2 mesh, with the ions' part from the harmonic modes at Γ. One soft mode can dominate that part in a cell.", "known_error": "These weren't themselves checked against measurements. In 356 oxide cells both constants were a median 2% above those of a method in VASP, whose static constant erred by about 25% against measured oxides. That one was 1.6 to 1.8 times too high for five of nine films with much La or Zr, and only 0.4 to 0.6 of the four highest measured constants, those of Nb₂O₅, SrTa₂O₆, LaLuO₃ and a bismuth borate.", "electronic_dielectric_constant": 3.31, "static_dielectric_constant": 10.9, "mean_born_charges_e": {"Ca": 2.39, "N": -2.32, "O": -1.97, "Si": 2.98}}, "run_times": ["r²SCAN+rVV10 relaxation, perturbation theory with a field and Allen–Feldman sums in our DFT code (96 atoms): 354 s on 16 vCPUs (AMD EPYC)."]}